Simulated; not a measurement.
{"formula": "LaMnO3", "space_group": "Pm-3m", "property": "relaxed structure and formation energy", "method": {"name": "r²SCAN+U (U = 1.7 eV on Mn)", "program": "dft", "known_error": "On oxides and halides with a U in our tests, it missed measured formation enthalpies by 0.03 eV per atom and volumes by 1% on average. Its competing phases and elements may have used any of our builds. Put on one zero, their energies agreed within 0.13 meV per atom in nine of ten, but about one magnetic run in fifty ended in another state."}, "notes": ["A learned potential took the relaxation's first steps, and DFT finished it. No distortion of lower symmetry was looked for, except any that an order of spins or orbitals brings, so the crystal may be unstable against one.", "The hull is built from a list of measured and predicted phases of these elements, in the same method. Most of those were relaxed by a learned potential and then loosely by DFT, which in a few left the potential's cell as it was.", "The energies of the metals with a U, and of O₂, F₂ and Cl₂, each have a shift that is fitted to measured formation enthalpies.", "The states at the Fermi level are averaged over about 0.1 eV.", "The formation energy is relative to double hcp La, Mn's fitted energy and O₂'s fitted energy.", "r²SCAN+U can choose the wrong magnetic order, or give one to a crystal that really has none."], "caution": "Some of these results are doubtful; see the notes after them.", "structure": {"cell": {"a": 3.907}, "sites": [["La", "1a", 0, 0, 0], ["Mn", "1b", 0.5, 0.5, 0.5], ["O", "3c", 0, 0.5, 0.5]], "relaxed_in": "r²SCAN+U (U = 1.7 eV on Mn)", "before_relaxation": {"source": "a calculated one from the Alexandria database", "space_group": "Pm-3m", "cell": {"a": 3.944}, "sites": [["La", "1a", 0, 0, 0], ["Mn", "1b", 0.5, 0.5, 0.5], ["O", "3c", 0, 0.5, 0.5]]}}, "values": {"formation_energy_eV_per_atom": -2.96, "energy_above_hull_meV_per_atom": 50, "band_gap_eV": 0.0, "states_at_fermi_level_per_eV_per_atom": 0.1, "unenhanced_sommerfeld_coefficient_mJ_per_K2_per_mol_of_atoms": 0.23, "density_g_per_cm3": 6.73, "volume_Å3_per_atom": 11.93, "magnetic_order": "ferromagnetic", "kind_of_order_is_decided_in_this_method": false, "net_moment_μB_per_formula_unit": 4.0, "dimensions_of_bonding": 3, "is_polar": false, "nearest_neighbours_Å": {"Mn–O": 1.95, "La–O": 2.76}, "neighbours": {"La": "12 O at 2.76 Å [LaO₁₂ cuboctahedron]", "Mn": "6 O at 1.95 Å [MnO₆ octahedron]", "O": "2 Mn at 1.95 Å (180° apart) and 4 La at 2.76 Å"}, "shortest_distances_of_other_pairs_Å": {"La–Mn": 3.38, "La–La": 3.91, "Mn–Mn": 3.91}, "lowest_mixture_of_other_formulas": [{"formula": "La14Mn13O42", "space_group": "R-3", "share_of_atoms": 0.863, "formation_energy_eV_per_atom": -3.005, "structure_is_from": "the Materials Project"}, {"formula": "MnO", "space_group": "Fm-3m", "share_of_atoms": 0.075, "formation_energy_eV_per_atom": -1.97, "structure_is_from": "the Materials Project"}, {"formula": "La2O3", "space_group": "P-3m1", "share_of_atoms": 0.062, "formation_energy_eV_per_atom": -3.771, "structure_is_from": "the Materials Project"}], "energy_above_that_mixture_meV_per_atom": 15}, "measured": ["Measured on LaMnO3 (perovskite, Pnma): band gap 1.1 eV (optical measurements).", "Measured on LaMnO3 (orthorhombic perovskite, Pnma): band gap 1.3 eV.", "Measured on LaMnO3 (phase not stated): density 6600 kg/m³ (298 K, theoretical density from lattice constants).", "Measured on LaMnO3 (Pnma): density 6.84 g/cm³.", "Measured on LaMnO3 (Pnma): density 6600 kg/m³ (298 K, from lattice constants).", "Measured on LaMnO3 (Pnma): formation enthalpy -1425 kJ/mol, or -2.954 eV/atom (298.15 K, experimental standard enthalpy).", "Measured on LaMnO3 (Pnma): formation enthalpy -1425 kJ/mol (298.15 K, experimental standard enthalpy).", "Measured on LaMnO3 (Pnma): optical gap 1.5 eV (roughly, the onset of absorption, between 10 and 300 K, by reflectance and Kramers–Kronig analysis, on a twinned crystal).", "Measured on LaMnO3 (Pnma): volume 12.24 Å³/atom (diffraction).", "Measured on LaMnO3 (Pnma): volume 12.12 Å³/atom (diffraction)."], "notes_on_the_results": {"notes": ["Through its 12 O, La shares faces with 6 La and 8 Mn, and corners with 12 La. Through its 6 O, Mn shares faces with 8 La, and corners with 6 Mn (Mn–O–Mn 180°).", "The crystal lies 50 meV per atom above another structure of this formula, a measured one (COD 1006141) in space group Pnma. That structure has a formation energy of −3.010 eV per atom and 12.1 Å³ per atom, and is listed with 20 atoms in its primitive cell. On its own mesh of k-points, that structure's gap is zero in r²SCAN+U (a full calculation may find another magnetic order, and a gap that differs by about 1 eV).", "The Mn ions lie on a symmetry axis and, by a rough count from the net moment, may have their d level partly filled, and no run started from a Jahn–Teller distortion that alternates from ion to ion. So r²SCAN+U could have missed a gap that needs such a distortion, or an order of the orbitals or charges.", "Occupations of the d shells' natural orbitals, out of 1 for each spin, with U = 1.7 eV on Mn: Mn, majority 0.99 × 3, 0.75 × 2 and minority 0.19 × 2, 0.08 × 3.", "The electrons with a U may settle in several states, and this is the lowest that a search found in this cell.", "The crystal comes out as a metal with its U, which suits insulators: a U favours moments, and an order of charges or orbitals that would open a gap can be missed."]}, "run_times": {"relaxation_and_ground_state": ["The learned potential PET-OMat, first guess at the structure, which DFT may not use (5 atoms): 7 s on 4 vCPUs (Intel Xeon).", "r²SCAN+U single point, 19 runs (spin-polarised): from 6 s (5 atoms, 128 k-points) to 15 s (10 atoms, 250 k-points, light settings) on 4 vCPUs (Intel Xeon), summing to 3.2 min.", "r²SCAN+U single point, 3 runs (spin-polarised): from 6 s (10 atoms, 810 k-points) to 19 s (20 atoms, 392 k-points) on 16 vCPUs, summing to 42 s.", "r²SCAN+U search for the lowest filling of the orbitals, 2 runs (5 atoms, 54 k-points, spin-polarised, light settings): 4 to 28 s each on 4 vCPUs (Intel Xeon).", "r²SCAN+U relaxation (5 atoms, 686 k-points, spin-polarised, 4 steps): 18 s on 4 vCPUs (Intel Xeon).", "r²SCAN+U relaxation, 3 runs (spin-polarised): from 7 s (10 atoms, 810 k-points, 4 steps) to 36 s (20 atoms, 392 k-points, 4 steps) on 16 vCPUs, summing to 68 s.", "r²SCAN+U single point with band energies, 2 runs (5 atoms, 1,458 k-points, spin-polarised): 14 s (bands at 4 k-points) and 23 s (bands at 140 k-points) on 4 vCPUs (Intel Xeon).", "Together these used 49 vCPU-minutes."]}}